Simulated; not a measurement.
{"formula": "AgInTeS4", "space_group": "Imma", "property": "Bader charges", "method": {"name": "r²SCAN, with Bader's analysis of the density", "program": "our DFT code", "known_error": "In our tests on over 100 crystals, our DFT code's and VASP's mean charges of an element differed by 0.01 e in the median, and by about 0.3 e at most, in perchlorates, where our DFT code's match a calculation with all the electrons."}, "notes": ["Sites are numbered by element in the order of the structure's list, and are given only where an element's atoms differ by 0.05 e or more.", "A Bader charge is not an oxidation state: in a salt it's usually smaller, and in an alloy it also counts how the atoms share the space.", "Our own script averages the atoms' charges, and gives any maximum of the density on a bond between two like atoms of a non-metal or metalloid to those atoms.", "The values leave out spin–orbit coupling.", "The remaining notes are on the crystal's structure and ground state.", "r²SCAN puts Cu's and Ag's filled d levels too high, so such a compound's gap is typically 0.6 to 1.1 eV too narrow, and can close."], "structure": {"cell": {"a": 7.687, "b": 7.766, "c": 11.108}, "sites": [["Ag", "4e", 0, 0.25, 0.6361], ["In", "4c", 0.25, 0.25, 0.25], ["Te", "4a", 0, 0, 0], ["S", "8h", 0, 0.0213, 0.2416], ["S", "8i", 0.2429, 0.25, 0.0088]], "relaxed_in": "r²SCAN", "starting_structure": "a calculated one from the Alexandria database"}, "values": {"mean_charges_e": {"Ag": 0.48, "In": 1.45, "Te": 1.26, "S": -0.8}, "charges_of_unlike_sites_e": {"S1": -0.84, "S2": -0.75}, "mean_basin_volumes_Å3": {"Ag": 23.0, "In": 15.2, "Te": 20.3, "S": 26.8}}, "ground_state": {"method": "r²SCAN", "program": "our DFT code", "energy_above_hull_meV_per_atom": 35, "magnetic_order": "none"}, "run_times": {"this_property": ["Our DFT code, r²SCAN single point with Bader charges (14 atoms, 5×5×5 k-mesh): 27 s on 4 vCPUs (AMD EPYC)."]}}